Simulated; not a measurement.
{"series": "A molecule breaks one of a surface atom's bonds (the etchant: HF; the proton's relay: H₂O; the surface: β-Si₃N₄(0001) with 6.0 NH₂ and 6.0 NH per nm²; the site: 1; the atom's end groups at first: F; the reacting element: Hf; the kind of bond: one to the solid; the earlier steps' gas: HF)", "what_changes": "the number of earlier steps on that atom", "about": "These values are gathered from the members' own records, and the series may have further members that aren't given here. A pair of members is compared in the methods that have both. The methods disagree on it if two put it in opposite orders, each by more than any stated margin, and it's otherwise too close to tell if one is within that margin. Signs are counted likewise. A percentage is null where the mean size is within the margin. Agreement between methods doesn't show that they're right.", "quantities": [{"quantity": "the barrier from the lowest earlier minimum on the surface to the saddle, in eV", "methods_and_checks": [{"for": ["0, (*N)₂(*NH)HfF, bond to *NH (a back bond)", "1, (*N)₂HfF₂, bond to *N (a back bond)"], "about": "Plane-wave PAW DFT on slabs in VASP 6.6.1, with no zero-point terms. A learned potential proposed the structures, r²SCAN+rVV10 converged them, and any other method is a single point on those. Where 17 saddles from the same search were set against experiments, mostly for small molecules on silicon and metals, r²SCAN+rVV10's energy from the gas was off by 0.38 eV on average (70% of their mean size), and too low in 16. Against seven measured activation energies of eliminations from silanes, halodisilanes and germanes in the gas, r²SCAN+rVV10 with zero-point terms was off by 0.18 eV on average (8%), and missed our mark on the changes between like reactions (0.28 eV off, or about 100% of their mean size). On those molecules ωB97M-V (7%) and CCSD(T) (5%) met our marks. The highest step of one atom's removal didn't predict the measured activation energies of eight whole etches of Si and SiO₂, and missed our mark. Three of those, all by halogens or their atoms, had a stage for which no path to a stable product was found, and the other five were off by 0.8 eV on average (about 80%). These checks, and any counts of repeated searches, are from calculations in our DFT code, another code. The quickest 26 of 28 steps that were searched afresh in both codes had the same sort of outcome, though in one a search found only a part of the path. Their r²SCAN+rVV10 barriers and other energies differed by a mean 0.018 eV (under 2%), and by at most 0.05 eV but for two reaction energies (0.13 and 0.28 eV), whose searches probably found different products. The other 2 weren't compared. RPBE has no dispersion term, so can put a state that dispersion binds, as it does a large adsorbed molecule, far too high. The methods' agreement is therefore also counted without it."}, {"for": ["2, (*N)HfF₃, bond to *N (a back bond)"], "about": "Plane-wave PAW DFT on slabs in VASP 6.6.1, with no zero-point terms. A learned potential proposed the structures, r²SCAN+rVV10 converged them, and any other method is a single point on those. Where 17 saddles from the same search were set against experiments, mostly for small molecules on silicon and metals, r²SCAN+rVV10's energy from the gas was off by 0.38 eV on average (70% of their mean size), and too low in 16. Against seven measured activation energies of eliminations from silanes, halodisilanes and germanes in the gas, r²SCAN+rVV10 with zero-point terms was off by 0.18 eV on average (8%), and missed our mark on the changes between like reactions (0.28 eV off, or about 100% of their mean size). On those molecules ωB97M-V (7%) and CCSD(T) (5%) met our marks. The highest step of one atom's removal didn't predict the measured activation energies of eight whole etches of Si and SiO₂, and missed our mark. Three of those, all by halogens or their atoms, had a stage for which no path to a stable product was found, and the other five were off by 0.8 eV on average (about 80%). These checks, and any counts of repeated searches, are from calculations in our DFT code, another code. The quickest 26 of 28 steps that were searched afresh in both codes had the same sort of outcome, though in one a search found only a part of the path. Their r²SCAN+rVV10 barriers and other energies differed by a mean 0.018 eV (under 2%), and by at most 0.05 eV but for two reaction energies (0.13 and 0.28 eV), whose searches probably found different products. The other 2 weren't compared. RPBE has no dispersion term, so can put a state that dispersion binds, as it does a large adsorbed molecule, far too high. The methods' agreement is therefore also counted without it. A value “on a cluster” is a hybrid's on the slab, corrected to the named method on a cluster that is cut from it, and so isn't independent of that hybrid's."}], "agreement": {"margin": 0.03, "all methods but RPBE and ωB97M-V on a cluster": {"on_each_pair's_order": {"agree": 1, "disagree": 0}}, "all methods": {"on_each_pair's_order": {"agree": 1, "disagree": 0}}, "HSE06-D3(BJ) against r²SCAN+rVV10": {"on_each_pair's_order": {"agree": 1, "disagree": 0}, "mean_difference": 0.06, "mean_absolute_difference_as_percent_of_the_mean_size": 8.5}, "rev-vdW-DF2 against r²SCAN+rVV10": {"on_each_pair's_order": {"agree": 1, "disagree": 0}, "mean_difference": 0.015, "mean_absolute_difference_as_percent_of_the_mean_size": 2.1}, "RPBE against r²SCAN+rVV10": {"on_each_pair's_order": {"agree": 1, "disagree": 0}, "mean_difference": 0.135, "mean_absolute_difference_as_percent_of_the_mean_size": 19.1}}}, {"quantity": "the largest rise on the whole way from the reactants to the products, any desorption included, in eV"}, {"quantity": "the saddle's energy from the gas, in eV", "methods_and_checks": [{"for": ["0, (*N)₂(*NH)HfF, bond to *NH (a back bond)", "1, (*N)₂HfF₂, bond to *N (a back bond)"], "about": "Plane-wave PAW DFT on slabs in VASP 6.6.1, with no zero-point terms. A learned potential proposed the structures, r²SCAN+rVV10 converged them, and any other method is a single point on those. Where 17 saddles from the same search were set against experiments, mostly for small molecules on silicon and metals, r²SCAN+rVV10's energy from the gas was off by 0.38 eV on average (70% of their mean size), and too low in 16. Against seven measured activation energies of eliminations from silanes, halodisilanes and germanes in the gas, r²SCAN+rVV10 with zero-point terms was off by 0.18 eV on average (8%), and missed our mark on the changes between like reactions (0.28 eV off, or about 100% of their mean size). On those molecules ωB97M-V (7%) and CCSD(T) (5%) met our marks. The highest step of one atom's removal didn't predict the measured activation energies of eight whole etches of Si and SiO₂, and missed our mark. Three of those, all by halogens or their atoms, had a stage for which no path to a stable product was found, and the other five were off by 0.8 eV on average (about 80%). These checks, and any counts of repeated searches, are from calculations in our DFT code, another code. The quickest 26 of 28 steps that were searched afresh in both codes had the same sort of outcome, though in one a search found only a part of the path. Their r²SCAN+rVV10 barriers and other energies differed by a mean 0.018 eV (under 2%), and by at most 0.05 eV but for two reaction energies (0.13 and 0.28 eV), whose searches probably found different products. The other 2 weren't compared. RPBE has no dispersion term, so can put a state that dispersion binds, as it does a large adsorbed molecule, far too high. The methods' agreement is therefore also counted without it."}, {"for": ["2, (*N)HfF₃, bond to *N (a back bond)"], "about": "Plane-wave PAW DFT on slabs in VASP 6.6.1, with no zero-point terms. A learned potential proposed the structures, r²SCAN+rVV10 converged them, and any other method is a single point on those. Where 17 saddles from the same search were set against experiments, mostly for small molecules on silicon and metals, r²SCAN+rVV10's energy from the gas was off by 0.38 eV on average (70% of their mean size), and too low in 16. Against seven measured activation energies of eliminations from silanes, halodisilanes and germanes in the gas, r²SCAN+rVV10 with zero-point terms was off by 0.18 eV on average (8%), and missed our mark on the changes between like reactions (0.28 eV off, or about 100% of their mean size). On those molecules ωB97M-V (7%) and CCSD(T) (5%) met our marks. The highest step of one atom's removal didn't predict the measured activation energies of eight whole etches of Si and SiO₂, and missed our mark. Three of those, all by halogens or their atoms, had a stage for which no path to a stable product was found, and the other five were off by 0.8 eV on average (about 80%). These checks, and any counts of repeated searches, are from calculations in our DFT code, another code. The quickest 26 of 28 steps that were searched afresh in both codes had the same sort of outcome, though in one a search found only a part of the path. Their r²SCAN+rVV10 barriers and other energies differed by a mean 0.018 eV (under 2%), and by at most 0.05 eV but for two reaction energies (0.13 and 0.28 eV), whose searches probably found different products. The other 2 weren't compared. RPBE has no dispersion term, so can put a state that dispersion binds, as it does a large adsorbed molecule, far too high. The methods' agreement is therefore also counted without it. A value “on a cluster” is a hybrid's on the slab, corrected to the named method on a cluster that is cut from it, and so isn't independent of that hybrid's."}], "agreement": {"margin": 0.03, "all methods but RPBE and ωB97M-V on a cluster": {"on_each_pair's_order": {"agree": 1, "disagree": 0}}, "all methods": {"on_each_pair's_order": {"agree": 1, "disagree": 0}}, "HSE06-D3(BJ) against r²SCAN+rVV10": {"on_each_pair's_order": {"agree": 1, "disagree": 0}, "mean_difference": 0.255, "mean_absolute_difference_as_percent_of_the_mean_size": 28.0}, "rev-vdW-DF2 against r²SCAN+rVV10": {"on_each_pair's_order": {"agree": 1, "disagree": 0}, "mean_difference": 0.2, "mean_absolute_difference_as_percent_of_the_mean_size": 22.0}, "RPBE against r²SCAN+rVV10": {"on_each_pair's_order": {"agree": 1, "disagree": 0}, "mean_difference": 1.14, "mean_absolute_difference_as_percent_of_the_mean_size": 125.3}}}, {"quantity": "the adsorption energy, in eV", "methods_and_checks": [{"for": ["0, (*N)₂(*NH)HfF, bond to *NH (a back bond)", "1, (*N)₂HfF₂, bond to *N (a back bond)"], "about": "Plane-wave PAW DFT on slabs in VASP 6.6.1, with no zero-point terms. A learned potential proposed the structures, r²SCAN+rVV10 converged them, and any other method is a single point on those. Where 17 saddles from the same search were set against experiments, mostly for small molecules on silicon and metals, r²SCAN+rVV10's energy from the gas was off by 0.38 eV on average (70% of their mean size), and too low in 16. Against seven measured activation energies of eliminations from silanes, halodisilanes and germanes in the gas, r²SCAN+rVV10 with zero-point terms was off by 0.18 eV on average (8%), and missed our mark on the changes between like reactions (0.28 eV off, or about 100% of their mean size). On those molecules ωB97M-V (7%) and CCSD(T) (5%) met our marks. The highest step of one atom's removal didn't predict the measured activation energies of eight whole etches of Si and SiO₂, and missed our mark. Three of those, all by halogens or their atoms, had a stage for which no path to a stable product was found, and the other five were off by 0.8 eV on average (about 80%). These checks, and any counts of repeated searches, are from calculations in our DFT code, another code. The quickest 26 of 28 steps that were searched afresh in both codes had the same sort of outcome, though in one a search found only a part of the path. Their r²SCAN+rVV10 barriers and other energies differed by a mean 0.018 eV (under 2%), and by at most 0.05 eV but for two reaction energies (0.13 and 0.28 eV), whose searches probably found different products. The other 2 weren't compared. RPBE has no dispersion term, so can put a state that dispersion binds, as it does a large adsorbed molecule, far too high. The methods' agreement is therefore also counted without it."}, {"for": ["2, (*N)HfF₃, bond to *N (a back bond)"], "about": "Plane-wave PAW DFT on slabs in VASP 6.6.1, with no zero-point terms. A learned potential proposed the structures, r²SCAN+rVV10 converged them, and any other method is a single point on those. Where 17 saddles from the same search were set against experiments, mostly for small molecules on silicon and metals, r²SCAN+rVV10's energy from the gas was off by 0.38 eV on average (70% of their mean size), and too low in 16. Against seven measured activation energies of eliminations from silanes, halodisilanes and germanes in the gas, r²SCAN+rVV10 with zero-point terms was off by 0.18 eV on average (8%), and missed our mark on the changes between like reactions (0.28 eV off, or about 100% of their mean size). On those molecules ωB97M-V (7%) and CCSD(T) (5%) met our marks. The highest step of one atom's removal didn't predict the measured activation energies of eight whole etches of Si and SiO₂, and missed our mark. Three of those, all by halogens or their atoms, had a stage for which no path to a stable product was found, and the other five were off by 0.8 eV on average (about 80%). These checks, and any counts of repeated searches, are from calculations in our DFT code, another code. The quickest 26 of 28 steps that were searched afresh in both codes had the same sort of outcome, though in one a search found only a part of the path. Their r²SCAN+rVV10 barriers and other energies differed by a mean 0.018 eV (under 2%), and by at most 0.05 eV but for two reaction energies (0.13 and 0.28 eV), whose searches probably found different products. The other 2 weren't compared. RPBE has no dispersion term, so can put a state that dispersion binds, as it does a large adsorbed molecule, far too high. The methods' agreement is therefore also counted without it. A value “on a cluster” is a hybrid's on the slab, corrected to the named method on a cluster that is cut from it, and so isn't independent of that hybrid's."}], "agreement": {"margin": 0.03, "all methods but RPBE and ωB97M-V on a cluster": {"on_each_pair's_order": {"agree": 0, "disagree": 3}}, "all methods": {"on_each_pair's_order": {"agree": 0, "disagree": 3}}, "HSE06-D3(BJ) against r²SCAN+rVV10": {"on_each_pair's_order": {"agree": 0, "disagree": 1, "too_close_to_tell": 2}, "mean_difference": 0.193, "mean_absolute_difference_as_percent_of_the_mean_size": 12.1}, "rev-vdW-DF2 against r²SCAN+rVV10": {"on_each_pair's_order": {"agree": 0, "disagree": 2, "too_close_to_tell": 1}, "mean_difference": 0.153, "mean_absolute_difference_as_percent_of_the_mean_size": 9.6}, "RPBE against r²SCAN+rVV10": {"on_each_pair's_order": {"agree": 0, "disagree": 2, "too_close_to_tell": 1}, "mean_difference": 0.96, "mean_absolute_difference_as_percent_of_the_mean_size": 59.9}}}, {"quantity": "the reaction energy, in eV", "methods_and_checks": [{"for": ["0, (*N)₂(*NH)HfF, bond to *NH (a back bond)", "1, (*N)₂HfF₂, bond to *N (a back bond)"], "about": "Plane-wave PAW DFT on slabs in VASP 6.6.1, with no zero-point terms. A learned potential proposed the structures, r²SCAN+rVV10 converged them, and any other method is a single point on those. Where 17 saddles from the same search were set against experiments, mostly for small molecules on silicon and metals, r²SCAN+rVV10's energy from the gas was off by 0.38 eV on average (70% of their mean size), and too low in 16. Against seven measured activation energies of eliminations from silanes, halodisilanes and germanes in the gas, r²SCAN+rVV10 with zero-point terms was off by 0.18 eV on average (8%), and missed our mark on the changes between like reactions (0.28 eV off, or about 100% of their mean size). On those molecules ωB97M-V (7%) and CCSD(T) (5%) met our marks. The highest step of one atom's removal didn't predict the measured activation energies of eight whole etches of Si and SiO₂, and missed our mark. Three of those, all by halogens or their atoms, had a stage for which no path to a stable product was found, and the other five were off by 0.8 eV on average (about 80%). These checks, and any counts of repeated searches, are from calculations in our DFT code, another code. The quickest 26 of 28 steps that were searched afresh in both codes had the same sort of outcome, though in one a search found only a part of the path. Their r²SCAN+rVV10 barriers and other energies differed by a mean 0.018 eV (under 2%), and by at most 0.05 eV but for two reaction energies (0.13 and 0.28 eV), whose searches probably found different products. The other 2 weren't compared. RPBE has no dispersion term, so can put a state that dispersion binds, as it does a large adsorbed molecule, far too high. The methods' agreement is therefore also counted without it."}, {"for": ["2, (*N)HfF₃, bond to *N (a back bond)"], "about": "Plane-wave PAW DFT on slabs in VASP 6.6.1, with no zero-point terms. A learned potential proposed the structures, r²SCAN+rVV10 converged them, and any other method is a single point on those. Where 17 saddles from the same search were set against experiments, mostly for small molecules on silicon and metals, r²SCAN+rVV10's energy from the gas was off by 0.38 eV on average (70% of their mean size), and too low in 16. Against seven measured activation energies of eliminations from silanes, halodisilanes and germanes in the gas, r²SCAN+rVV10 with zero-point terms was off by 0.18 eV on average (8%), and missed our mark on the changes between like reactions (0.28 eV off, or about 100% of their mean size). On those molecules ωB97M-V (7%) and CCSD(T) (5%) met our marks. The highest step of one atom's removal didn't predict the measured activation energies of eight whole etches of Si and SiO₂, and missed our mark. Three of those, all by halogens or their atoms, had a stage for which no path to a stable product was found, and the other five were off by 0.8 eV on average (about 80%). These checks, and any counts of repeated searches, are from calculations in our DFT code, another code. The quickest 26 of 28 steps that were searched afresh in both codes had the same sort of outcome, though in one a search found only a part of the path. Their r²SCAN+rVV10 barriers and other energies differed by a mean 0.018 eV (under 2%), and by at most 0.05 eV but for two reaction energies (0.13 and 0.28 eV), whose searches probably found different products. The other 2 weren't compared. RPBE has no dispersion term, so can put a state that dispersion binds, as it does a large adsorbed molecule, far too high. The methods' agreement is therefore also counted without it. A value “on a cluster” is a hybrid's on the slab, corrected to the named method on a cluster that is cut from it, and so isn't independent of that hybrid's."}], "agreement": {"margin": 0.03, "all methods but RPBE and ωB97M-V on a cluster": {"on_each_pair's_order": {"agree": 3, "disagree": 0}}, "all methods": {"on_each_pair's_order": {"agree": 2, "disagree": 1}}, "HSE06-D3(BJ) against r²SCAN+rVV10": {"on_each_pair's_order": {"agree": 3, "disagree": 0}, "mean_difference": 0.167, "mean_absolute_difference_as_percent_of_the_mean_size": 13.2}, "rev-vdW-DF2 against r²SCAN+rVV10": {"on_each_pair's_order": {"agree": 3, "disagree": 0}, "mean_difference": 0.04, "mean_absolute_difference_as_percent_of_the_mean_size": 14.3}, "RPBE against r²SCAN+rVV10": {"on_each_pair's_order": {"agree": 2, "disagree": 1}, "mean_difference": -0.0567, "mean_absolute_difference_as_percent_of_the_mean_size": 52.6}}}]}